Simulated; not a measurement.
{"formula": "ScPSe3S", "space_group": "P-1", "property": "electronic permittivity and Born charges", "method": {"name": "HSE06 perturbation theory, with the ions held, on the structure from r²SCAN+rVV10", "program": "dft", "known_error": "In our tests of HSE06 on 19 crystals without moments, the electronic permittivity was typically 2% from the measured one, and at worst 35% too low."}, "notes": ["The indices and the reflectance, at normal incidence, hold well below the gap and above the vibrations, and the polarisability is by Clausius and Mossotti's relation. A single permittivity is a mean over directions, and the single index and the reflectance follow from the mean electronic permittivity. The principal indices are listed lowest first, and the birefringence is their spread.", "Tensors have x along a and y in the plane of a and b, and a Born tensor is that of the atom at its site's listed position, with a row for each direction of the field. An element's sites are numbered in the structure's order.", "The structure's stability wasn't tested in HSE06.", "The remaining notes are on the crystal's structure and ground state.", "The gap in r²SCAN+rVV10 is typically 20 to 30% too narrow, by our tests."], "caution": "Some of these results are doubtful; see the notes after them.", "values": {"electronic_permittivity": 6.11, "refractive_index": 2.47, "principal_refractive_indices": [2.199, 2.506, 2.685], "birefringence": 0.485, "reflectance_below_the_gap": 0.18, "electronic_polarisability_Å3_per_formula_unit": 22.3, "electronic_permittivity_tensor": [[7.18, 0.07, -0.23], [0.07, 6.26, 0.18], [-0.23, 0.18, 4.89]], "born_charges_e": [{"site": "Sc", "mean": 3.08, "tensor": [[4.11, 0.26, -0.06], [-0.1, 3.22, 0.11], [0.22, 0.43, 1.91]]}, {"site": "P", "mean": 2.23, "tensor": [[3.48, 0.11, -0.15], [0.39, 2.03, 0.39], [-0.41, 0.21, 1.18]]}, {"site": "Se1", "mean": -1.36, "tensor": [[-1.59, -0.17, 0.09], [0.02, -1.75, -0.22], [-0.02, -0.09, -0.74]]}, {"site": "Se2", "mean": -1.33, "tensor": [[-1.74, -0.24, 0.33], [-0.41, -1.76, 0.43], [0.24, 0.09, -0.51]]}, {"site": "Se3", "mean": -1.18, "tensor": [[-2.21, -0.11, -0.06], [-0.06, -0.48, -0.31], [0.02, -0.23, -0.86]]}, {"site": "S", "mean": -1.43, "tensor": [[-2.05, 0.15, -0.15], [0.16, -1.25, -0.42], [-0.06, -0.4, -0.99]]}]}, "structure": {"cell": {"a": 6.499, "b": 6.728, "c": 6.955, "alpha": 84.63, "beta": 89.45, "gamma": 78.54}, "sites": [["Sc", "2i", 0.2114, 0.1869, 0.0653], ["P", "2i", 0.3133, 0.7764, 0.8094], ["Se", "2i", 0.0642, 0.0531, 0.7401], ["Se", "2i", 0.119, 0.5439, 0.787], ["Se", "2i", 0.4127, 0.2636, 0.374], ["S", "2i", 0.4138, 0.7886, 0.0874]], "relaxed_in": "r²SCAN+rVV10", "starting_structure": "a calculated one from the Open Quantum Materials Database"}, "ground_state": {"method": "r²SCAN+rVV10", "program": "dft", "energy_above_hull_meV_per_atom": 5, "magnetic_order": "none"}, "notes_on_the_results": {"notes": ["The DFT code puts the error of ε∞ from its k-points at 0.085, or 1.4% of its mean, which is within the 5% that we allow.", "Light that passes straight through the layers has indices of 2.499 and 2.679, which differ by 0.181.", "Where the gap without exact exchange is narrow or closed, as it is here, HSE06's electronic permittivity can be far off."]}, "run_times": {"this_property": ["HSE06 single point (12 atoms, 3×3×3 k-mesh): 22 s on 16 vCPUs (AMD EPYC).", "HSE06 DFPT permittivity and Born charges with their ground state (12 atoms, 3×3×3 k-mesh, 6×6×6 k-mesh for the field's response in a reduced basis, 2×2×2 k-mesh for the exact exchange in that response): 27 min on 32 vCPUs (AMD EPYC).", "Together these used 14 vCPU-hours."]}}